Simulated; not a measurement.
{"formula": "LiBaB9O15", "space_group": "R-3c", "property": "relaxed structure and ground state", "method": {"name": "SCAN", "program": "VASP 6.6.1", "in_general": "The crystal is relaxed with density functional theory in VASP, a plane-wave PAW code, using SCAN, a meta-GGA functional, with spin. DFT starts from a learned potential's guess (PET-MAD or PET-OMat) where that lies near the starting structure, and from the starting structure too where the guess goes far. A few collinear magnetic orders are tried wherever a moment survives, and the relaxation keeps the starting symmetry unless such an order lowers it. All this is at 0 K, for perfectly ordered crystals, without zero-point energy, spin–orbit coupling, a Hubbard U or long-range dispersion forces. VASP gives the energies, forces and stresses, and our own optimiser moves the atoms and the cell, with the stress corrected for the finite cutoff."}, "values": {"volume_Å3_per_atom": 11.42, "density_g_per_cm3": 2.69, "formation_energy_eV_per_atom": -2.732, "band_gap_eV": 6.17, "least_direct_gap_eV": 6.17, "magnetic_order": "none"}, "structure": {"cell": {"a": 11.002, "c": 17}, "sites": [["Li", "6a", 0, 0, 0.25], ["Ba", "6b", 0, 0, 0], ["B", "18e", 0.4304, 0, 0.25], ["B", "36f", 0.0653, 0.2686, 0.1887], ["O", "18e", 0.1723, 0, 0.25], ["O", "36f", 0.0161, 0.2689, 0.9725], ["O", "36f", 0.1058, 0.552, 0.7936]], "relaxed_in": "SCAN", "starting_structure": "a measured one from the Crystallography Open Database", "before_relaxation": {"space_group": "R-3c", "cell": {"a": 10.964, "c": 17.033}, "sites": [["Li", "6a", 0, 0, 0.25], ["Ba", "6b", 0, 0, 0], ["B", "18e", 0.4306, 0, 0.25], ["B", "36f", 0.0646, 0.268, 0.1887], ["O", "18e", 0.1716, 0, 0.25], ["O", "36f", 0.016, 0.2688, 0.9725], ["O", "36f", 0.1067, 0.5514, 0.7933]]}}, "measured": ["The calculation began from the structure of COD 4336051 (Wu et al., Inorganic Chemistry, 2013, doi:10.1021/ic4015465)."], "notes_on_the_results": {"notes": ["Relaxed LiBaB₉O₁₅: space group R-3c, 52 atoms in the primitive cell, 11.42 Å³ per atom, 2.69 g/cm³", "Neighbours: Li has 3 O at 1.90 Å [LiO₃ trigonal plane]. Ba has 12 O (6 at 2.91 and 6 at 3.06 Å). B1 has 4 O (2 at 1.46 and 2 at 1.47 Å). B2 has 3 O (2 at 1.35 and 1 at 1.40 Å). O1 has 2 B at 1.40 Å (120° apart) and 1 Li at 1.90 Å. O2 and O3 have 2 B at 1.35 to 1.47 Å (119 to 122° apart) and 1 Ba at 2.91 to 3.06 Å.", "Formation energy: −2.732 eV per atom, from bcc Li (space group Im-3m), bcc Ba (space group Im-3m), α-rhombohedral B (space group R-3m) and O₂ molecules.", "Magnetism: no moments survive from a start with parallel spins.", "Band gap (SCAN): 6.17 eV, direct, at Γ."]}, "run_times": {"this_calculation": ["The learned potential PET-MAD, first guess at the structure, which DFT may not use (52 atoms): 15 s on 4 vCPUs (AMD EPYC).", "VASP, SCAN single point, 2 runs (52 atoms): 8.5 min (50 k-points) and 11 min (3×3×3 k-mesh, spin-polarised, light settings) on 16 vCPUs (AMD EPYC).", "The learned potential PET-OMat, finite-difference Hessian to precondition DFT's relaxation (52 atoms): 12 s on 4 vCPUs (AMD EPYC).", "VASP, SCAN relaxation (52 atoms, 3×3×3 k-mesh, 3 steps): 18 min on 16 vCPUs (AMD EPYC).", "VASP, SCAN single point with band energies (52 atoms, 3×3×3 k-mesh, bands at 30 k-points): 18 min on 16 vCPUs (Intel Xeon).", "Together these used 15 vCPU-hours."]}}